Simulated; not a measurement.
{"formula": "YCuO2", "space_group": "P6_3/mmc", "property": "Raman spectrum", "method": {"name": "harmonic modes at Γ, from force constants, Born charges and Raman tensors by perturbation theory in r²SCAN, with Placzek's formula for a powder's areas at 532 nm and 300 K, off resonance", "program": "The DFT code, with our own scripts for the modes, their symmetries and their areas", "known_error": "In our tests on 40 insulators, half of 110 measured Raman lines were met within 1.4%, and nine in ten within 7%; the line of largest area was the one that is measured strongest in 8 of 10 crystals (whose spectra we took from memory), and no efficiency was set against a measured one."}, "notes": ["Strongest means of largest area. Widths aren't calculated, and a narrow line may stand taller.", "Only a few kinds of bond are examined in naming a mode's motion, so it may also stretch others.", "The remaining notes are on the crystal's structure and ground state.", "r²SCAN binds monovalent Cu in oxides too weakly against divalent Cu and the metal, by about 0.1 eV for each Cu atom in our test against measurement. So it makes Cu₂O unstable against CuO and Cu, though the real one is stable.", "r²SCAN puts Cu's and Ag's filled d levels too high, so such a compound's gap is typically 0.8 to 1.5 eV too narrow, and can close."], "caution": "Some of these results are doubtful; see the notes after them.", "structure": {"cell": {"a": 3.533, "c": 11.329}, "sites": [["Y", "2a", 0, 0, 0], ["Cu", "2c", "1/3", "2/3", 0.25], ["O", "4f", "1/3", "2/3", 0.0904]], "relaxed_in": "r²SCAN", "starting_structure": "a calculated one from the Materials Project"}, "values": {"lines_allowed_by_symmetry": 4, "strongest_line_cm-1": 110, "strongest_line_percent_of_area": 40, "strongest_line_efficiency_1e-9_per_cm_per_sr": 75, "total_efficiency_1e-9_per_cm_per_sr": 190, "lines": [{"frequency_cm-1": 110, "symmetry": "E2g", "area_percent_of_strongest": 100, "kinetic_energy_and_motion": "Cu 99%; shifts CuO₂ groups"}, {"frequency_cm-1": 372, "symmetry": "E1g", "area_percent_of_strongest": 11, "kinetic_energy_and_motion": "O 100%; turns CuO₂ groups"}, {"frequency_cm-1": 394, "symmetry": "E2g", "area_percent_of_strongest": 93, "kinetic_energy_and_motion": "O 99%; bends CuO₂ groups"}, {"frequency_cm-1": 680, "symmetry": "A1g", "area_percent_of_strongest": 45, "kinetic_energy_and_motion": "O 100%; stretches Cu–O symmetrically"}], "optical_modes_by_where_symmetry_allows_them": {"Raman": "A1g + E1g + 2E2g", "infrared": "2A2u + 2E1u", "neither Raman nor infrared": "2B1g + 2B2u + 2E2u"}, "mean_electronic_permittivity": 4.64}, "ground_state": {"method": "r²SCAN", "program": "dft", "energy_above_hull_meV_per_atom": 20, "magnetic_order": "none"}, "notes_on_the_results": {"notes": ["The line at 394 cm⁻¹ is 93% as strong as the strongest, so a small error could make them change places.", "With a least direct gap of only 3.02 eV in r²SCAN, the Raman strengths are rough, and in our test a gap of 1.2 eV gave ZnO the wrong strongest line. They grow fast as a gap narrows, so any error in the gap shows in them, and a laser of 2.33 eV that is near the real gap, or above it, gives other strengths, by resonance.", "A separate calculation of its harmonic spectrum, by frozen waves, found no imaginary mode at its own wavevectors."]}, "run_times": {"this_property": ["r²SCAN DFPT Γ-point phonons, permittivity and Born charges with their ground state (8 atoms, 98 k-points, further k-points of its own for the field's response): 65 s on 4 vCPUs (Intel Xeon Platinum 8259CL).", "r²SCAN DFPT Raman tensors and χ⁽²⁾ with their ground state (8 atoms, 50 k-points, 147-point k-mesh for the density and further k-points of its own for the field's response): 20 s on 16 vCPUs (AMD EPYC).", "Together these used 9.7 vCPU-minutes."]}}